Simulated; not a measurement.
{"formula": "La4PtSi3", "space_group": "Pmm2", "property": "magnetic moments under pressure", "method": {"name": "r²SCAN, from cells of slightly less and more volume with the shape and atoms relaxed, at 0 K", "program": "dft", "known_error": "In our tests of r²SCAN on three strongly magnetic metals, the net moment's fall with pressure was within 12% of the measured one in two of them, but three times too small in YFe₂, and in 29 crystals whose d ln m/d ln V was 1 or more, another meta-GGA found no magnetic order in half, and typically differed by a factor of two in the rest."}, "notes": ["The values leave out spin–orbit coupling.", "The remaining notes are on the crystal's structure and ground state.", "r²SCAN can give a metal moments that are too large, or that the real one lacks, and can choose the wrong order."], "caution": "Some of these results are doubtful; see the notes after them.", "values": {"log_moment_slope_with_log_volume": null, "hydrostatic_bulk_modulus_GPa": 68.3}, "structure": {"cell": {"a": 4.106, "b": 4.43, "c": 11.463}, "sites": [["La", "1a", 0, 0, 0], ["La", "1b", 0, 0.5, 0.5004], ["La", "1c", 0.5, 0, 0.2874], ["La", "1d", 0.5, 0.5, 0.7752], ["Pt", "1a", 0, 0, 0.7196], ["Si", "1b", 0, 0.5, 0.2082], ["Si", "1c", 0.5, 0, 0.5769], ["Si", "1d", 0.5, 0.5, 0.0812]], "relaxed_in": "r²SCAN", "starting_structure": "a guess, made by putting other elements into a known structure and scaling its cell"}, "ground_state": {"method": "r²SCAN", "program": "dft", "energy_above_hull_meV_per_atom": 47, "magnetic_order": "ferromagnetic", "kind_of_order_is_decided_in_this_method": false}, "notes_on_the_results": {"notes": ["With 2% less and more volume (steps of 0.02 in ln V), and the shape and atoms relaxed, in the same magnetic order, the pressure changes by +1.41 and −1.32 GPa, which is a bulk modulus of 68.3 GPa. Each 1% of volume changes a by 0.29%, b by 0.22% and c by 0.49%.", "The integral of the spin density's size, which is 0.14 μB per atom, changes by +2.72% when squeezed and by +0.03% when stretched. Those make no single slope, as where the spin state changes. The squeezed side alone gives a d ln m/d ln V of −1.36 and the stretched side 0.01, and neither counts as a result.", "The remaining notes are on the crystal's structure and ground state.", "The magnetic order is undecided, since the lowest states are too close to rank with confidence."]}, "run_times": {"this_property": ["r²SCAN relaxation in a fixed cell, 8 runs (8 atoms, 432 k-points, spin-polarised): from 32 s (2 steps) to 3.5 min (4 steps) on 16 vCPUs, summing to 15 min."]}}